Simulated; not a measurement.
{"formula": "Mn4CrO8", "space_group": "C2/m", "property": "refractive index and optical absorption", "method": {"name": "r²SCAN+U by independent particles, moved to HSE06's gap, without excitons, local fields, phonons or spin–orbit coupling", "program": "dft", "known_error": "We have no test on magnets, and in our tests on 54 other crystals with direct gaps over 1.2 eV, it missed the refractive index measured below the gap by 3% on average."}, "notes": ["In a magnet one shift for all transitions is crude, and those within an ion's own shell, which colour many such crystals, are missing. Its magnetic order, with its orbitals, has less symmetry than the given structure, and so adds to any difference between polarisations. Domains, or warmth, would average that part out.", "The onsets share the error of HSE06's gap. In our tests on 44 magnetic insulators of 3d metals, HSE06 missed the measured gap, mostly an edge of absorption, by 0.7 eV on average, and was usually too wide.", "The remaining notes are on the crystal's structure and ground state.", "In our tests on oxides, the gap in r²SCAN with a U missed measured ones by 0.5 eV on average, and was about as often too wide as too narrow.", "r²SCAN+U can choose the wrong magnetic order, or give one to a crystal that really has none."], "caution": "The crystal's structure or ground state is in some doubt; see the notes after the results.", "values": {"refractive_index_at_long_wavelengths": 2.37, "electronic_permittivity": 5.62, "refractive_index_at_589_nm": 2.67, "refractive_index_at_589_nm_by_polarisation": {"at 54° from a": 2.26, "at 21° from c": 2.72, "along b": 2.97}, "birefringence_at_long_wavelengths": 0.422, "birefringence_at_589_nm": 0.713, "abbe_number": null, "onset_of_direct_absorption_at_1_per_μm_eV": 2.46, "onset_above_band_gap_eV": 0.16, "onset_of_direct_absorption_at_10_per_μm_eV": 2.51, "direct_absorption_at_589_nm_per_μm": 0, "efficiency_of_an_ideal_solar_cell_0.5_μm_thick_by_direct_absorption_percent": 12.3}, "structure": {"cell": {"a": 10.296, "b": 5.716, "c": 6.033, "beta": 123.02}, "sites": [["Mn", "2a", 0, 0, 0], ["Mn", "2d", 0, 0.5, 0.5], ["Mn", "4e", 0.25, 0.25, 0], ["Cr", "2b", 0, 0.5, 0], ["O", "4i", 0.2573, 0, 0.2159], ["O", "4i", 0.2691, 0, 0.8101], ["O", "8j", 0.0279, 0.2484, 0.8044]], "relaxed_in": "r²SCAN+U (U = 1.7 eV on Mn and 1 eV on Cr)", "starting_structure": "a calculated one from the Materials Project"}, "ground_state": {"method": "r²SCAN+U", "program": "dft", "energy_above_hull_meV_per_atom": 78, "magnetic_order": "antiferromagnetic"}, "notes_on_the_results": {"notes": ["Every transition is moved up by 1.13 eV, which makes the least direct gap 2.46 eV, as in HSE06. The band gap in HSE06 is 2.30 eV, and without phonons nothing is absorbed between the two.", "The transition across r²SCAN+U's least direct gap is weak: its Kane energy 2|p|²/m is 0.30 eV, as a mean over polarisations. The first transition at that point whose mean Kane energy is 1 eV or more lies 2.43 eV higher. But absorption is strong just above that gap, so the transition across the least direct gap doesn't describe the edge.", "Some polarisation reaches 1 per μm at 2.46 eV, and at 2.83 eV all of them do, a spread of 0.37 eV. The first polarisation lies along b and the last nearly perpendicular to the bc plane, 90° apart.", "Up to 9 eV, the mean ε₂, smoothed, has peaks of 5.7 at 2.8 eV, 2.8 at 3.7 eV, 5.4 at 5.0 eV and 5.7 at 7.2 eV.", "The mean index rises by 0.6314 from 656 to 486 nm, for an Abbe number of 2.6, which doesn't count, since the crystal absorbs at or near those wavelengths.", "Sunlight (AM1.5G) offers 9.0 mA/cm² above the band gap of 2.30 eV, of which a film 500 nm thick on a mirror, with no reflection at its front, absorbs 6.7 by direct transitions. With only the radiative loss of a perfect absorber with that gap, a film's efficiency would be 12.3%.", "The remaining notes are on the crystal's structure and ground state.", "In rougher runs, whose k-points may differ, another magnetic order has nearly the lowest one's energy, and a gap in r²SCAN+U that is about 0.7 eV narrower.", "In its magnetic order, a distortion shifts atoms by up to 0.03 Å, which is averaged out in the structure that is given."]}, "run_times": {"this_property": ["HSE06 single point with band energies (26 atoms, 24 k-points, bands at 6 k-points, spin-polarised): 2.0 min on 16 vCPUs (AMD EPYC).", "r²SCAN+U single point with independent-particle optics, 2 runs (26 atoms, 288 k-points, spin-polarised): 4.9 min (1 k-point for the optics, 83 empty bands) and 73 min (119 empty bands) on 16 vCPUs (AMD EPYC).", "Together these used 21 vCPU-hours."]}}